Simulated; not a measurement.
{"formula": "Cu2HfSe3", "space_group": "C2/m", "property": "point defect", "of": {"defect": "Nb on Hf's site"}, "method": {"name": "r²SCAN supercell at one k-point, searched from several starting structures in PBEsol, corrected for its size, and set against HSE06's band edges", "program": "VASP 6.6.1, with our DFT code for the band edges and the permittivity, and pydefect 0.10.1 for the correction"}, "notes": ["Charges from +1 to −3 were calculated, in a supercell of 48 atoms whose images lie 10.3 Å apart. There, at one mean-value k-point, away from Γ, VASP relaxed 21 defect structures with PBEsol, and then, with r²SCAN, the best at each charge that the defect held. A relaxation stops, often at its first step in the second functional, once it is predicted to gain under 4 meV more in the first or 8 meV in the second, and that gain is counted. One that runs out of steps may have up to 50 meV left. The size correction (after Kumagai and Oba) uses a static permittivity of 10 to 22 by axis.", "Where Nb has a partly filled d or f shell, its levels are less sure, since r²SCAN misplaces such a shell.", "Only the nearest neighbours are listed, so longer bonds may be left out.", "The remaining notes are on the crystal's structure and ground state.", "r²SCAN puts Cu's and Ag's filled d levels too high, so such a compound's gap is typically 0.6 to 1.1 eV too narrow, and can close."], "caution": "Some of these results are doubtful; see the notes after them.", "values": {"host_band_gap_eV": 1.27, "stable_charges": [1, 0], "transition_levels": [{"charges": "+1/0", "above_valence_band_eV": 0.62, "below_conduction_band_eV": 0.65}], "formation_energy_with_fermi_level_at_valence_band_top_eV": {"+1": 0.65, "0": 1.28, "-1": 2.69, "-2": 4.55}, "formation_energy_with_fermi_level_in_mid_gap_eV": 1.28, "growth_for_these_energies": {"favours_the_defect": "most", "chemical_potentials_from_elements_at_0_K_eV": {"Nb": -2.95, "Hf": -3.7}, "in_equilibrium_with": ["elemental Cu", "solid HfSe₂ from the Materials Project", "solid Cu₃NbSe₄ from the Materials Project"]}, "unpaired_electrons": {"+1": 0, "0": 1}, "capture_of_a_carrier": {"charge_before": 1, "captures": "electron", "zero_phonon_line_eV": 0.65, "relaxation_energy_eV": 0.15, "mean_phonon_energy_meV": 22, "huang_rhys_factor": 6.6, "classical_barrier_to_nonradiative_capture_eV": 0.42, "emission_peak_if_radiative_eV": 0.5, "emission_width_at_300_K_eV": 0.21}}, "structure": {"cell": {"a": 19.151, "b": 3.855, "c": 6.842, "beta": 96.83}, "sites": [["Cu", "4i", 0.045, 0, 0.1596], ["Cu", "4i", 0.2906, 0, 0.5587], ["Hf", "4i", 0.3524, 0, 0.9525], ["Se", "4i", 0.0848, 0, 0.8328], ["Se", "4i", 0.2459, 0, 0.2153], ["Se", "4i", 0.4161, 0, 0.6451]], "relaxed_in": "r²SCAN", "starting_structure": "a calculated one, made by putting other elements into a structure from the Materials Project or the Crystallography Open Database and relaxing it with the learned potential PET-OMat"}, "ground_state": {"method": "r²SCAN", "program": "our DFT code", "energy_above_hull_meV_per_atom": 0, "magnetic_order": "none"}, "notes_on_the_results": {"notes": ["Aligned by the mean electrostatic potential, HSE06's valence-band top lies 0.42 eV below r²SCAN's, and its conduction-band bottom 0.10 eV above r²SCAN's, whose gap is 0.75 eV with the supercell's settings. These values leave out spin–orbit coupling, which narrows the ground state's gap by 0.04 eV. Unless it is said below, a deep level stays put while those edges move, so its depth changes by that edge's shift.", "No negative state was found to be stable in the gap (though the crossing (0/−1) lies only 0.15 eV inside the conduction band).", "At a charge of +1, it has 6 Se at 2.47 to 2.87 Å and 3 Cu at 2.81 to 2.85 Å, where Hf had 6 Se at 2.55 to 2.87 Å and 3 Cu at 2.81 to 2.92 Å. At a charge of 0, with one unpaired electron and 84% of the atoms' spin on one Nb, it has 6 Se at 2.49 to 2.88 Å and 3 Cu at 2.78 to 2.90 Å, where Hf had 6 Se at 2.55 to 2.87 Å and 3 Cu at 2.81 to 2.92 Å.", "At a charge of +1 the defect can capture an electron from the conduction-band bottom, which frees 0.65 eV. The atoms then move, by 2.0 amu^½ Å in mass-weighted distance, and give 0.15 eV to phonons, so the emission peaks at 0.50 eV. Of that relaxation, 0.06 eV is the correction for the cell's size, mostly for the ions' polarisation beyond it. The motion and its forces are only those within the cell. By the forces that set off that motion, the phonons' mean energy is 22 meV, and so the Huang–Rhys factor is 6.6. That makes the band 0.14 eV wide at half its height in the cold, and 0.21 eV at 300 K. The two states' parabolas cross 0.42 eV up, which is the classical barrier to capture without light. Any error in HSE06's gap passes into these energies. Stiff modes rule the phonons' mean energy, so the Huang–Rhys factor is a lower bound. In our tests in GaN, this method's emission peaks were 0.15 to 0.9 eV too low.", "With the Fermi level at the valence-band top, the formation energy is 6.67 eV at a charge of −3. By these runs that charge is never stable, and in a larger cell the defect may not keep it."], "on_the_method": {"known_error": "Twenty donors' levels were 0.15 eV from measured ones on average, but the seven deeper than 0.1 eV were 0.4 off and the worst 1.4; formation energies were 0.5 eV off for Schottky and Frenkel pairs, nearly all in halides, and a like calculation of neutral oxygen vacancies was 0.8 eV off."}}, "run_times": {"this_property": ["Our DFT code, r²SCAN single point (12 atoms, 36 k-points): 31 s on 4 vCPUs (Intel Xeon).", "Our DFT code, HSE06 single point with band energies (12 atoms, 64 k-points, bands at 3 k-points): 5.1 min on 16 vCPUs (Intel Xeon).", "Our DFT code, r²SCAN single point with band energies (12 atoms, 100 k-points, bands at 4 k-points): 23 s on 4 vCPUs (Intel Xeon).", "Our DFT code, r²SCAN DFPT Γ-point phonons, permittivity and Born charges with their ground state (12 atoms, 135 k-points, 600-point k-mesh for the density and further k-points of its own for the field's response): 11 min on 16 vCPUs (Intel Xeon).", "pydefect, finite-size charge corrections, 31 runs: 2 to 4 s each on 4 vCPUs (AMD EPYC), summing to 68 s.", "Its runs, timed or not, include those on the perfect crystal, and any on an element, but not those behind its hull of competing phases."]}}